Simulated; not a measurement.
{"material": "amorphous Al₀.₈Ge₀.₂O₁.₆ on Ge", "family": "amorphous insulators on silicon, germanium and other cubic channels", "design": {"channel": "Ge", "host": "Al", "guest": "Ge", "share": 0.2, "nitrogen": 0}, "what": "one periodic stack of amorphous Al₀.₈Ge₀.₂O₁.₆ and Ge(001), with two interfaces", "formula": "Al44Ge99O104", "method": "A stack is periodic, with two abrupt interfaces on Ge(001), and has no native oxide, interlayer, hydrogen or fixed charge. The insulator has just enough extra anions to take the electrons of the faces' cut bonds. The insulator was melted and quenched between the faces by the learned potential PET-MAD, with every mass set to 25 u, under restraints that keep the channel whole, its back bonds free of anions, the anions apart and the film unpolarised. Then r²SCAN relaxed it for up to about eight steps at one k-point, with the channel's inner planes held, and lined up the two sides by the potentials at their atoms. The insulator's edges are medians over 6 cells of the glass alone, which PET-MAD quenched and r²SCAN relaxed. They are from PBE0 with 1/ε∞ of exact exchange, in one snapshot of PET-MAD's zero-point and 300 K vibrations. The channel's edges are HSE06's at r²SCAN's lattice, with the valence edge raised as spin–orbit coupling raises r²SCAN's. The code is our DFT code, but for the channel's lattice and spin–orbit shift and the glass's ε∞, which are VASP's.", "check_against_measurements": {"summary": "This method failed its check, against internal photoemission from one group on 12 channels and photoemission from seven groups on silicon. Between channels, a change in the insulator's conduction edge over the channel's valence edge was 0.68 eV off (root mean square), where 0.5 was allowed and predicting no change gives 0.70. A change of insulator was 0.69 eV off for electrons, against 0.64, and 0.87 for holes, against 0.92. Without silica, both were about twice as far off as predicting no change. Against internal photoemission, the conduction edges of insulators other than silica lay 0.5 eV too low on silicon, on average, and 0.5 eV too high on germanium. Barriers for holes were 0.7 eV too high on average, and Al₂O₃'s and HfO₂'s on silicon 0.9 to 2.3 eV too high. Nine of the alloy channels weren't compared, SiGe among them. The channel's gap, which the barrier for electrons subtracts, is unchecked, as are the density, the permittivity and the bonds.", "properties": {}}, "caveats": ["The potential feels no long-range field, and it sets where the ions near the interface end up, and so the interface's dipole. Melting eight pairs again in r²SCAN moved their mean barriers by up to 0.7 eV, and the standard errors leave that out.", "A stack has a gap if r²SCAN gives it over 0.3 eV at its one k-point. The others are averaged in, and the mean is unsound if they are the majority.", "By our own rule, a cell is partly crystallised if its cations' strongest Bragg peak is over half a perfect crystal's. Glassy ones have 0.15 to 0.4 of it, and some lie between.", "The hybrid's gaps of these glasses can miss those of real films by about 2 eV either way. Silica's is 9.9 eV against a measured 8.9 (Afanas'ev and Stesmans, 2000)."], "against_photoemission": "This very pair wasn't compared. In the check's Al₂O₃ on Ge, the insulator's conduction edge over the channel's valence edge is 0.58 eV above one group's measured value, and the barrier for holes is 0.48 eV above what follows from that group's gap of the insulator. This design may miss by another amount.", "this_stack": {"electron_barrier_ev": null, "hole_barrier_ev": null, "r2scan_gap_at_one_k_point_ev": 0.064}, "mean_of_all_stacks": {"electron_barrier_ev": null, "hole_barrier_ev": null, "percent_with_a_gap": 40.0}, "partly_crystallised": false, "strongest_bragg_peak_of_the_cations": 0.23, "mean_atom_of_the_channel_faces": {"bonds_to_insulator_anions": 2.062, "bonds_to_insulator_cations": 0.0, "bonds_along_the_face": 0.0, "share_with_under_four_bonds": 0.0}, "largest_force_left_ev_angstrom": 0.159, "quench_ps": 13.8, "structure_from_learned_potential": {"lattice_angstrom": [[11.361, 0.0, 0.0], [0.0, 11.361, 0.0], [0.0, 0.0, 31.723]], "sites_fractional": [["Ge", 0.0256, 0.0321, 0.4439], ["Ge", 0.2338, 0.2347, 0.453], ["Ge", 0.9754, 0.4961, 0.4474], ["Ge", 0.2994, 0.7815, 0.4443], ["Ge", 0.5013, 0.9989, 0.4574], ["Ge", 0.7863, 0.2711, 0.4539], ["Ge", 0.5516, 0.5236, 0.4412], ["Ge", 0.7464, 0.7402, 0.4533], ["Ge", 0.13, 0.3843, 0.4081], ["Ge", 0.3832, 0.1299, 0.4087], ["Ge", 0.1382, 0.8809, 0.4047], ["Ge", 0.3939, 0.6288, 0.4021], ["Ge", 0.6501, 0.3725, 0.4013], ["Ge", 0.8863, 0.1408, 0.4016], ["Ge", 0.6367, 0.8872, 0.409], ["Ge", 0.8739, 0.6329, 0.4018], ["Ge", 0.01, 0.2629, 0.3582], ["Ge", 0.2582, 0.0079, 0.3596], ["Ge", 0.0066, 0.7563, 0.3601], ["Ge", 0.2558, 0.5048, 0.3608], ["Ge", 0.505, 0.2539, 0.3611], ["Ge", 0.7569, 0.0072, 0.3606], ["Ge", 0.5129, 0.7609, 0.3593], ["Ge", 0.7573, 0.5056, 0.356], ["Ge", 0.125, 0.125, 0.3134], ["Ge", 0.375, 0.375, 0.3134], ["Ge", 0.125, 0.625, 0.3134], ["Ge", 0.375, 0.875, 0.3134], ["Ge", 0.625, 0.125, 0.3134], ["Ge", 0.875, 0.375, 0.3134], ["Ge", 0.625, 0.625, 0.3134], ["Ge", 0.875, 0.875, 0.3134], ["Ge", 0.0, 0.0, 0.2686], ["Ge", 0.25, 0.25, 0.2686], ["Ge", 0.0, 0.5, 0.2686], ["Ge", 0.25, 0.75, 0.2686], ["Ge", 0.5, 0.0, 0.2686], ["Ge", 0.75, 0.25, 0.2686], ["Ge", 0.5, 0.5, 0.2686], ["Ge", 0.75, 0.75, 0.2686], ["Ge", 0.125, 0.375, 0.2238], ["Ge", 0.375, 0.125, 0.2238], ["Ge", 0.125, 0.875, 0.2238], ["Ge", 0.375, 0.625, 0.2238], ["Ge", 0.625, 0.375, 0.2238], ["Ge", 0.875, 0.125, 0.2238], ["Ge", 0.625, 0.875, 0.2238], ["Ge", 0.875, 0.625, 0.2238], ["Ge", 0.0, 0.25, 0.1791], ["Ge", 0.25, 0.0, 0.1791], ["Ge", 0.0, 0.75, 0.1791], ["Ge", 0.25, 0.5, 0.1791], ["Ge", 0.5, 0.25, 0.1791], ["Ge", 0.75, 0.0, 0.1791], ["Ge", 0.5, 0.75, 0.1791], ["Ge", 0.75, 0.5, 0.1791], ["Ge", 0.125, 0.125, 0.1343], ["Ge", 0.375, 0.375, 0.1343], ["Ge", 0.125, 0.625, 0.1343], ["Ge", 0.375, 0.875, 0.1343], ["Ge", 0.625, 0.125, 0.1343], ["Ge", 0.875, 0.375, 0.1343], ["Ge", 0.625, 0.625, 0.1343], ["Ge", 0.875, 0.875, 0.1343], ["Ge", 0.0067, 0.9896, 0.0898], ["Ge", 0.2592, 0.2453, 0.089], ["Ge", 0.0065, 0.4949, 0.089], ["Ge", 0.2613, 0.7382, 0.0896], ["Ge", 0.5025, 0.994, 0.0909], ["Ge", 0.7564, 0.2457, 0.0895], ["Ge", 0.5059, 0.4905, 0.0882], ["Ge", 0.7503, 0.7487, 0.0878], ["Ge", 0.1304, 0.3616, 0.0452], ["Ge", 0.3923, 0.1242, 0.046], ["Ge", 0.1363, 0.863, 0.0475], ["Ge", 0.3844, 0.6116, 0.0428], ["Ge", 0.6339, 0.3665, 0.043], ["Ge", 0.8809, 0.1134, 0.0477], ["Ge", 0.61, 0.8615, 0.0441], ["Ge", 0.8837, 0.6255, 0.0453], ["Ge", 0.9962, 0.2417, 0.0015], ["Ge", 0.2619, 0.9944, 0.0083], ["Ge", 0.0326, 0.725, 0.9999], ["Ge", 0.2359, 0.5027, 0.0001], ["Ge", 0.5385, 0.2181, 0.9968], ["Ge", 0.7332, 0.0032, 0.009], ["Ge", 0.5231, 0.7089, 0.9936], ["Ge", 0.7895, 0.4723, 0.0032], ["Al", 0.7132, 0.698, 0.7295], ["O", 0.1206, 0.6012, 0.9843], ["O", 0.6395, 0.5256, 0.5542], ["O", 0.1268, 0.9658, 0.6185], ["Al", 0.3847, 0.614, 0.5875], ["O", 0.9787, 0.9227, 0.56], ["O", 0.7537, 0.983, 0.5527], ["O", 0.1042, 0.0666, 0.7631], ["Al", 0.5725, 0.791, 0.784], ["Ge", 0.5432, 0.4266, 0.534], ["O", 0.8218, 0.864, 0.8381], ["O", 0.204, 0.434, 0.8104], ["O", 0.7394, 0.2141, 0.5017], ["O", 0.371, 0.7515, 0.5667], ["O", 0.1327, 0.0015, 0.9121], ["Al", 0.4489, 0.177, 0.7717], ["Al", 0.7259, 0.1961, 0.7416], ["Al", 0.2256, 0.492, 0.8983], ["Al", 0.7556, 0.017, 0.6103], ["Al", 0.0796, 0.3643, 0.8345], ["O", 0.1207, 0.7153, 0.5579], ["Al", 0.1606, 0.0501, 0.6657], ["Al", 0.4938, 0.6279, 0.6795], ["O", 0.0005, 0.8325, 0.7682], ["O", 0.3501, 0.4106, 0.8755], ["O", 0.4603, 0.4085, 0.7784], ["Al", 0.175, 0.231, 0.6055], ["O", 0.6865, 0.5691, 0.877], ["Al", 0.8943, 0.1314, 0.6866], ["O", 0.7315, 0.455, 0.8011], ["O", 0.2677, 0.2077, 0.9175], ["Al", 0.0391, 0.315, 0.6847], ["O", 0.3045, 0.2878, 0.5002], ["O", 0.2913, 0.0151, 0.6922], ["O", 0.2312, 0.8437, 0.74], ["Ge", 0.2443, 0.4382, 0.6354], ["Al", 0.6454, 0.9588, 0.6999], ["O", 0.9592, 0.5451, 0.5737], ["Ge", 0.5763, 0.9338, 0.8718], ["Al", 0.1452, 0.1398, 0.9364], ["O", 0.6897, 0.3405, 0.7269], ["O", 0.338, 0.2291, 0.8085], ["O", 0.1112, 0.3576, 0.636], ["Al", 0.9717, 0.1335, 0.7927], ["O", 0.8492, 0.3748, 0.8765], ["Al", 0.3699, 0.927, 0.7282], ["O", 0.826, 0.5045, 0.9485], ["O", 0.6083, 0.1648, 0.7816], ["O", 0.2368, 0.5834, 0.7508], ["O", 0.3984, 0.4987, 0.5456], ["O", 0.9152, 0.7753, 0.6284], ["O", 0.8883, 0.9863, 0.9081], ["O", 0.202, 0.6388, 0.8985], ["O", 0.8139, 0.8896, 0.9854], ["O", 0.8873, 0.0328, 0.6386], ["Al", 0.9663, 0.6494, 0.701], ["Al", 0.6025, 0.2669, 0.6148], ["Al", 0.3649, 0.945, 0.8131], ["O", 0.1083, 0.6916, 0.6839], ["O", 0.0021, 0.778, 0.947], ["O", 0.5262, 0.5014, 0.7104], ["Ge", 0.7184, 0.424, 0.8552], ["O", 0.7307, 0.0913, 0.6995], ["Al", 0.8706, 0.5308, 0.782], ["O", 0.498, 0.9968, 0.7045], ["Al", 0.6255, 0.4792, 0.7564], ["O", 0.5401, 0.8959, 0.9222], ["O", 0.8404, 0.7463, 0.7017], ["O", 0.4008, 0.8816, 0.4681], ["Al", 0.1137, 0.4886, 0.7633], ["O", 0.6857, 0.1474, 0.5926], ["O", 0.9902, 0.5866, 0.75], ["O", 0.95, 0.6071, 0.8906], ["O", 0.6075, 0.8011, 0.8398], ["O", 0.8817, 0.298, 0.6788], ["Al", 0.8649, 0.8613, 0.9352], ["O", 0.9877, 0.0141, 0.8319], ["O", 0.3508, 0.911, 0.9753], ["Al", 0.6653, 0.1177, 0.5351], ["O", 0.2518, 0.5698, 0.6102], ["Al", 0.3955, 0.1334, 0.6757], ["O", 0.375, 0.7199, 0.6929], ["O", 0.3529, 0.0479, 0.7705], ["O", 0.4114, 0.2362, 0.7221], ["O", 0.6113, 0.647, 0.7703], ["O", 0.4332, 0.7051, 0.9492], ["O", 0.0508, 0.1608, 0.6779], ["O", 0.7683, 0.7551, 0.9105], ["Al", 0.0924, 0.9218, 0.7413], ["O", 0.681, 0.4032, 0.6366], ["O", 0.8051, 0.7809, 0.5037], ["O", 0.8832, 0.3866, 0.4705], ["O", 0.3273, 0.4356, 0.6793], ["O", 0.2247, 0.9892, 0.8308], ["O", 0.9815, 0.4361, 0.8022], ["O", 0.6825, 0.0443, 0.8656], ["Ge", 0.1003, 0.9565, 0.8629], ["Al", 0.9042, 0.6183, 0.616], ["Al", 0.7828, 0.4195, 0.6852], ["O", 0.4658, 0.0062, 0.8456], ["Ge", 0.2468, 0.7893, 0.5381], ["O", 0.6279, 0.705, 0.6821], ["O", 0.1263, 0.1294, 0.47], ["O", 0.2609, 0.164, 0.6431], ["Al", 0.7575, 0.7642, 0.6522], ["O", 0.8824, 0.3496, 0.0083], ["O", 0.2507, 0.7097, 0.4897], ["Ge", 0.3789, 0.8397, 0.9232], ["O", 0.6453, 0.6214, 0.9766], ["O", 0.6658, 0.8557, 0.7444], ["Al", 0.1124, 0.0058, 0.5646], ["O", 0.0226, 0.2347, 0.9477], ["O", 0.0558, 0.8058, 0.8579], ["O", 0.6458, 0.1111, 0.9811], ["O", 0.4307, 0.8442, 0.7779], ["O", 0.2823, 0.3387, 0.5885], ["Al", 0.8421, 0.0123, 0.8574], ["O", 0.4996, 0.5861, 0.6241], ["O", 0.048, 0.9423, 0.6895], ["O", 0.5051, 0.2012, 0.647], ["O", 0.2797, 0.4424, 0.9501], ["O", 0.0885, 0.4133, 0.8884], ["O", 0.8295, 0.1506, 0.8248], ["Al", 0.992, 0.9086, 0.638], ["O", 0.5199, 0.4144, 0.4805], ["Al", 0.7263, 0.6153, 0.9294], ["O", 0.7675, 0.5393, 0.7308], ["O", 0.9088, 0.5368, 0.6645], ["O", 0.6392, 0.6313, 0.4675], ["O", 0.6935, 0.9084, 0.6463], ["O", 0.1072, 0.3767, 0.7263], ["Al", 0.3491, 0.3829, 0.8188], ["O", 0.2185, 0.9368, 0.5336], ["Al", 0.0651, 0.7, 0.9001], ["O", 0.9103, 0.9886, 0.4785], ["Al", 0.417, 0.3935, 0.7215], ["Al", 0.9421, 0.4628, 0.9052], ["O", 0.1497, 0.4657, 0.5238], ["O", 0.1074, 0.1576, 0.5664], ["O", 0.8837, 0.1598, 0.7464], ["Al", 0.9417, 0.7929, 0.8141], ["O", 0.5472, 0.2982, 0.5625], ["O", 0.1587, 0.096, 0.9899], ["Ge", 0.8679, 0.9113, 0.5236], ["Ge", 0.2336, 0.6986, 0.7158], ["Al", 0.3633, 0.3192, 0.9237], ["O", 0.7494, 0.6448, 0.6155], ["O", 0.6234, 0.3042, 0.8566], ["Ge", 0.06, 0.5881, 0.5368], ["Al", 0.6773, 0.1748, 0.8334], ["O", 0.0909, 0.2163, 0.8194], ["O", 0.5523, 0.0517, 0.5053], ["Ge", 0.278, 0.3972, 0.5368], ["O", 0.49, 0.2923, 0.9522], ["Al", 0.2139, 0.1287, 0.7972], ["Al", 0.7493, 0.7259, 0.8536], ["O", 0.8459, 0.6638, 0.8128], ["O", 0.9992, 0.6052, 0.4863], ["Al", 0.6448, 0.5365, 0.6086]]}, "structure_after_r2scan": {"lattice_angstrom": [[11.361, 0.0, 0.0], [0.0, 11.361, 0.0], [0.0, 0.0, 31.723]], "sites_fractional": [["Ge", 0.0092, 0.0274, 0.4442], ["Ge", 0.2195, 0.2301, 0.4511], ["Ge", 0.9621, 0.4898, 0.446], ["Ge", 0.2843, 0.7782, 0.4441], ["Ge", 0.4835, 0.9965, 0.4561], ["Ge", 0.7698, 0.2663, 0.4533], ["Ge", 0.5361, 0.5196, 0.4403], ["Ge", 0.7311, 0.735, 0.4513], ["Ge", 0.1212, 0.3829, 0.4072], ["Ge", 0.3723, 0.1285, 0.4073], ["Ge", 0.1265, 0.8791, 0.4046], ["Ge", 0.3828, 0.629, 0.4015], ["Ge", 0.6382, 0.3703, 0.4007], ["Ge", 0.8735, 0.1373, 0.401], ["Ge", 0.625, 0.8856, 0.4084], ["Ge", 0.8654, 0.631, 0.4008], ["Ge", 0.0038, 0.2579, 0.3587], ["Ge", 0.2516, 0.0035, 0.3597], ["Ge", 0.0016, 0.7524, 0.3595], ["Ge", 0.2508, 0.5012, 0.3602], ["Ge", 0.4992, 0.2495, 0.3601], ["Ge", 0.7504, 0.002, 0.36], ["Ge", 0.5078, 0.7574, 0.3593], ["Ge", 0.7517, 0.5007, 0.3563], ["Ge", 0.125, 0.125, 0.3134], ["Ge", 0.375, 0.375, 0.3134], ["Ge", 0.125, 0.625, 0.3134], ["Ge", 0.375, 0.875, 0.3134], ["Ge", 0.625, 0.125, 0.3134], ["Ge", 0.875, 0.375, 0.3134], ["Ge", 0.625, 0.625, 0.3134], ["Ge", 0.875, 0.875, 0.3134], ["Ge", 0.0, 0.0, 0.2686], ["Ge", 0.25, 0.25, 0.2686], ["Ge", 0.0, 0.5, 0.2686], ["Ge", 0.25, 0.75, 0.2686], ["Ge", 0.5, 0.0, 0.2686], ["Ge", 0.75, 0.25, 0.2686], ["Ge", 0.5, 0.5, 0.2686], ["Ge", 0.75, 0.75, 0.2686], ["Ge", 0.125, 0.375, 0.2238], ["Ge", 0.375, 0.125, 0.2238], ["Ge", 0.125, 0.875, 0.2238], ["Ge", 0.375, 0.625, 0.2238], ["Ge", 0.625, 0.375, 0.2238], ["Ge", 0.875, 0.125, 0.2238], ["Ge", 0.625, 0.875, 0.2238], ["Ge", 0.875, 0.625, 0.2238], ["Ge", 0.0, 0.25, 0.1791], ["Ge", 0.25, 0.0, 0.1791], ["Ge", 0.0, 0.75, 0.1791], ["Ge", 0.25, 0.5, 0.1791], ["Ge", 0.5, 0.25, 0.1791], ["Ge", 0.75, 0.0, 0.1791], ["Ge", 0.5, 0.75, 0.1791], ["Ge", 0.75, 0.5, 0.1791], ["Ge", 0.125, 0.125, 0.1343], ["Ge", 0.375, 0.375, 0.1343], ["Ge", 0.125, 0.625, 0.1343], ["Ge", 0.375, 0.875, 0.1343], ["Ge", 0.625, 0.125, 0.1343], ["Ge", 0.875, 0.375, 0.1343], ["Ge", 0.625, 0.625, 0.1343], ["Ge", 0.875, 0.875, 0.1343], ["Ge", 0.0015, 0.9938, 0.0892], ["Ge", 0.2553, 0.2502, 0.0896], ["Ge", 0.0012, 0.5005, 0.0882], ["Ge", 0.2582, 0.7432, 0.0878], ["Ge", 0.4951, 0.9976, 0.0897], ["Ge", 0.753, 0.2467, 0.0901], ["Ge", 0.5012, 0.4919, 0.09], ["Ge", 0.7472, 0.7537, 0.0882], ["Ge", 0.1312, 0.3719, 0.0449], ["Ge", 0.3765, 0.1255, 0.0442], ["Ge", 0.1281, 0.8688, 0.0446], ["Ge", 0.3862, 0.6128, 0.0419], ["Ge", 0.6193, 0.3622, 0.0453], ["Ge", 0.8722, 0.1156, 0.0459], ["Ge", 0.608, 0.866, 0.0439], ["Ge", 0.8703, 0.6267, 0.0433], ["Ge", 0.9883, 0.2558, 0.0058], ["Ge", 0.2329, 0.015, 0.004], ["Ge", 0.0194, 0.7284, 0.9993], ["Ge", 0.2314, 0.5141, 0.9978], ["Ge", 0.5214, 0.2235, 0.9965], ["Ge", 0.7193, 0.0125, 0.0066], ["Ge", 0.531, 0.7085, 0.9939], ["Ge", 0.7694, 0.4661, 0.0066], ["Al", 0.6701, 0.6815, 0.7274], ["O", 0.1183, 0.6151, 0.983], ["O", 0.6054, 0.507, 0.5536], ["O", 0.0904, 0.9523, 0.6183], ["Al", 0.3483, 0.5985, 0.5865], ["O", 0.944, 0.9111, 0.5608], ["O", 0.7202, 0.9829, 0.5505], ["O", 0.0674, 0.0537, 0.7595], ["Al", 0.5286, 0.7733, 0.7829], ["Ge", 0.5111, 0.4092, 0.5318], ["O", 0.7712, 0.8455, 0.8283], ["O", 0.1639, 0.4132, 0.807], ["O", 0.7168, 0.2139, 0.5008], ["O", 0.3391, 0.7362, 0.5654], ["O", 0.0881, 0.0335, 0.9048], ["Al", 0.4045, 0.1603, 0.7714], ["Al", 0.6846, 0.1792, 0.7412], ["Al", 0.1935, 0.4803, 0.8941], ["Al", 0.7157, 0.0026, 0.6088], ["Al", 0.038, 0.3473, 0.8325], ["O", 0.0905, 0.7031, 0.5563], ["Al", 0.1193, 0.0387, 0.6657], ["Al", 0.4529, 0.6088, 0.6781], ["O", 0.9663, 0.8053, 0.7642], ["O", 0.3221, 0.4054, 0.872], ["O", 0.4218, 0.3908, 0.7769], ["Al", 0.1354, 0.2162, 0.6044], ["O", 0.6735, 0.5518, 0.877], ["Al", 0.8524, 0.1178, 0.6841], ["O", 0.6978, 0.4384, 0.8007], ["O", 0.2427, 0.2206, 0.9202], ["Al", 0.9955, 0.3032, 0.681], ["O", 0.2839, 0.2794, 0.4993], ["O", 0.2485, 0.0048, 0.6927], ["O", 0.1921, 0.8281, 0.7375], ["Ge", 0.2059, 0.4229, 0.6343], ["Al", 0.6014, 0.9439, 0.6982], ["O", 0.9245, 0.5346, 0.5725], ["Ge", 0.5359, 0.9114, 0.87], ["Al", 0.1117, 0.1614, 0.9329], ["O", 0.6493, 0.3237, 0.7266], ["O", 0.2957, 0.2122, 0.8084], ["O", 0.071, 0.3457, 0.6328], ["Al", 0.9334, 0.1186, 0.7878], ["O", 0.8327, 0.354, 0.8743], ["Al", 0.3274, 0.9161, 0.7284], ["O", 0.7807, 0.4478, 0.9508], ["O", 0.5635, 0.1489, 0.7815], ["O", 0.1946, 0.5683, 0.7491], ["O", 0.3675, 0.4799, 0.5452], ["O", 0.8755, 0.7626, 0.6273], ["O", 0.8746, 0.9647, 0.8939], ["O", 0.1572, 0.6238, 0.8902], ["O", 0.7916, 0.9109, 0.9751], ["O", 0.8465, 0.0176, 0.6372], ["Al", 0.9257, 0.6378, 0.6996], ["Al", 0.5657, 0.2535, 0.6154], ["Al", 0.3135, 0.9224, 0.8138], ["O", 0.0676, 0.6772, 0.6813], ["O", 0.9799, 0.776, 0.9454], ["O", 0.4882, 0.4853, 0.7098], ["Ge", 0.6991, 0.4062, 0.8554], ["O", 0.6865, 0.076, 0.6985], ["Al", 0.8337, 0.5143, 0.7803], ["O", 0.4545, 0.9834, 0.703], ["Al", 0.5871, 0.4616, 0.7563], ["O", 0.5141, 0.8766, 0.9218], ["O", 0.7973, 0.7316, 0.7003], ["O", 0.3849, 0.8786, 0.4672], ["Al", 0.073, 0.4707, 0.7605], ["O", 0.6527, 0.138, 0.5944], ["O", 0.9493, 0.5678, 0.747], ["O", 0.9138, 0.5686, 0.9121], ["O", 0.5648, 0.7777, 0.8393], ["O", 0.8387, 0.285, 0.6758], ["Al", 0.844, 0.854, 0.9295], ["O", 0.941, 0.9867, 0.821], ["O", 0.3212, 0.958, 0.9642], ["Al", 0.6296, 0.1307, 0.536], ["O", 0.2137, 0.5515, 0.6068], ["Al", 0.3539, 0.1195, 0.6747], ["O", 0.332, 0.6976, 0.6895], ["O", 0.3105, 0.0298, 0.7718], ["O", 0.3707, 0.2197, 0.7214], ["O", 0.5735, 0.6303, 0.7699], ["O", 0.3989, 0.7186, 0.964], ["O", 0.008, 0.1497, 0.6737], ["O", 0.7593, 0.7413, 0.9044], ["Al", 0.0529, 0.9059, 0.7398], ["O", 0.6395, 0.3901, 0.636], ["O", 0.7823, 0.7812, 0.5014], ["O", 0.8715, 0.3785, 0.4677], ["O", 0.2931, 0.4201, 0.6771], ["O", 0.1714, 0.9665, 0.8305], ["O", 0.9436, 0.4156, 0.7981], ["O", 0.6416, 0.0234, 0.862], ["Ge", 0.034, 0.9512, 0.8644], ["Al", 0.8653, 0.6063, 0.6146], ["Al", 0.7418, 0.4062, 0.685], ["O", 0.4153, 0.9774, 0.848], ["Ge", 0.2158, 0.7773, 0.537], ["O", 0.5871, 0.686, 0.6796], ["O", 0.1113, 0.1269, 0.4673], ["O", 0.2206, 0.1509, 0.6422], ["Al", 0.7164, 0.7502, 0.6506], ["O", 0.8877, 0.3715, 0.0199], ["O", 0.2286, 0.7035, 0.4877], ["Ge", 0.3523, 0.836, 0.9283], ["O", 0.6492, 0.629, 0.9709], ["O", 0.6182, 0.8382, 0.742], ["Al", 0.0787, 0.9918, 0.5647], ["O", 0.9905, 0.2724, 0.9483], ["O", 0.0024, 0.7906, 0.8594], ["O", 0.6311, 0.1203, 0.9795], ["O", 0.3868, 0.8271, 0.7776], ["O", 0.2472, 0.3216, 0.5879], ["Al", 0.7958, 0.9909, 0.8467], ["O", 0.4614, 0.5684, 0.6226], ["O", 0.006, 0.9307, 0.6885], ["O", 0.4603, 0.1904, 0.6447], ["O", 0.2617, 0.4525, 0.9465], ["O", 0.0618, 0.3949, 0.8853], ["O", 0.7848, 0.1337, 0.8194], ["Al", 0.9533, 0.8953, 0.6367], ["O", 0.4959, 0.4087, 0.4778], ["Al", 0.7493, 0.592, 0.9261], ["O", 0.7262, 0.5234, 0.7295], ["O", 0.8672, 0.5245, 0.6628], ["O", 0.6271, 0.6244, 0.4657], ["O", 0.651, 0.8941, 0.6445], ["O", 0.0678, 0.3631, 0.7219], ["Al", 0.3095, 0.3672, 0.8168], ["O", 0.1831, 0.9239, 0.5322], ["Al", 0.0212, 0.678, 0.9007], ["O", 0.8935, 0.9918, 0.4796], ["Al", 0.3799, 0.3765, 0.7202], ["Al", 0.9213, 0.4052, 0.916], ["O", 0.1182, 0.4527, 0.5223], ["O", 0.0744, 0.1432, 0.5639], ["O", 0.8443, 0.1459, 0.7427], ["Al", 0.9047, 0.7796, 0.8111], ["O", 0.5267, 0.2742, 0.5575], ["O", 0.1188, 0.1119, 0.9865], ["Ge", 0.8372, 0.9132, 0.5229], ["Ge", 0.1924, 0.6825, 0.7138], ["Al", 0.3449, 0.327, 0.9229], ["O", 0.7106, 0.6331, 0.6127], ["O", 0.5977, 0.2904, 0.8582], ["Ge", 0.0287, 0.5752, 0.5368], ["Al", 0.6361, 0.1608, 0.8326], ["O", 0.0463, 0.1967, 0.8186], ["O", 0.526, 0.0572, 0.5035], ["Ge", 0.2444, 0.3823, 0.5369], ["O", 0.4698, 0.2995, 0.9527], ["Al", 0.171, 0.108, 0.798], ["Al", 0.7117, 0.7064, 0.8506], ["O", 0.8213, 0.642, 0.8149], ["O", 0.9747, 0.5981, 0.4856], ["Al", 0.6071, 0.5234, 0.6078]]}, "definitions": "The barrier for holes is the channel's valence edge less the insulator's, and that for electrons is the insulator's conduction edge less the channel's. By our own rule, the glass's valence edge passes over one filled level for every 20 anions, which in oxides usually puts it 0.2 to 0.7 eV under the highest, and with nitrogen can put it further. Its conduction edge passes over up to as many empty levels that are spread over fewer than ten atoms.", "notes_on_the_results": {"why_null": "Most of this design's stacks have no gap, so charge can cross their interfaces and pin the line-up. The mean barriers are left null, as are those of each stack with no gap."}, "run_times": ["r²SCAN and HSE06 on the channel's crystal in our DFT code (8 atoms): 44 s on 16 vCPUs (Intel Xeon).", "melt, quench and vibrations of the glass with PET-MAD, 6 runs (117 atoms): 2,836 to 7,201 s each on 4 vCPUs (AMD EPYC).", "r²SCAN relaxation of the glass in our DFT code, 6 runs (117 atoms): 116 to 403 s each on 16 vCPUs (AMD EPYC, Intel Xeon).", "levels of the glass in our DFT code, once with HSE06 and twice with dielectric-dependent PBE0, 6 runs (117 atoms): 180 to 620 s each on 16 vCPUs (AMD EPYC, Intel Xeon).", "melt and quench of the insulator on the channel with PET-MAD, 10 runs (247 atoms): 576 to 3,037 s each on 16 vCPUs (AMD EPYC, Intel Xeon).", "r²SCAN relaxation of the stack in our DFT code, 10 runs (247 atoms): 176 to 418 s each on 16 vCPUs (AMD EPYC, Intel Xeon)."]}